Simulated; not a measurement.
{"formula": "K4Ag3Cl10", "space_group": "I4/mmm", "property": "orbital make-up of the electronic states", "method": {"name": "r²SCAN+rVV10, with Löwdin's projections of the states", "program": "our DFT code", "known_error": "In our tests on 61 crystals, our DFT code and VASP agreed within 0.05 eV on a centre and 1 point on a share nine times in ten, but another choice of orbitals often changes a share by 10 to 60% of itself, and typically moves a centre by 0.1 eV, or by 0.3 for an early metal's d and 0.7 for a metal's p."}, "notes": ["Our DFT code projects the states on free atoms' orbitals, made orthogonal by Löwdin's method, and our own script averages over energy, so counts and shares are approximate.", "A shell's centre is the mean energy of the middle 80% of its filled states, over all its element's atoms, and its marks are the means around their 10% and 90% points. Its count includes its share of the bonds, so a formally empty shell has one too.", "Energies are from the Fermi level, and states are counted down to −12 eV, or −17 for K 3p and Cl 3p. A shell may have gaps between its marks, so its centre is a mean and needn't be a level. Weight in a distant band can pull a mark far out, and the centre too.", "Densities of states are of both spins, and are converged to about 5%, except beside narrow peaks and in dips. Those at the Fermi level are averaged over about 0.1 eV, so beside a steep edge they take in its tail.", "The empty d shell of K isn't projected on, though those of Ca, Sr and Ba are. So the other atoms' figures take in part of that weight, and can read up to about a fifth higher than they would beside one of those three.", "The rest of the states lies in shells that aren't named, such as most elements' outer s, or in no orbital, as between the atoms. Most metals' empty p shells aren't projected on, so their neighbours' counts and shares take in part of that weight."], "caution": "The crystal's structure or ground state is in some doubt; see the notes after the results.", "values": {"filled_shells": {"K 3p": {"electrons_per_atom": 6.0, "centre_eV": -12.59, "lower_mark_eV": -12.8, "upper_mark_eV": -12.4}, "Ag 4d": {"electrons_per_atom": 9.5, "centre_eV": -3.7, "lower_mark_eV": -5.2, "upper_mark_eV": -1.6}, "Cl 3p": {"electrons_per_atom": 5.6, "centre_eV": -2.42, "lower_mark_eV": -4.8, "upper_mark_eV": -1.2}}, "states_at_the_fermi_level_per_eV_per_atom": 0.25, "mean_states_per_eV_per_atom_in_ranges_from_the_fermi_level": {"−1.5 to 0 eV": 0.54, "−0.3 to 0 eV": 0.26, "0 to 0.3 eV": 0.24, "0 to 1.5 eV": 0.12}, "shares_at_the_fermi_level_percent": {"Cl 3p": 62, "Ag 4d": 34, "the rest": 3}, "states_at_the_fermi_level_per_eV_per_atom_of_its_element": {"Ag 4d": 0.48, "Cl 3p": 0.26}}, "structure": {"cell": {"a": 5.014, "c": 35.45}, "sites": [["K", "4e", 0, 0, 0.3004], ["K", "4e", 0, 0, 0.4316], ["Ag", "2a", 0, 0, 0], ["Ag", "4e", 0, 0, 0.1423], ["Cl", "4c", 0, 0.5, 0], ["Cl", "4e", 0, 0, 0.0709], ["Cl", "4e", 0, 0, 0.2141], ["Cl", "8g", 0, 0.5, 0.1394]], "relaxed_in": "r²SCAN+rVV10", "starting_structure": "a calculated one from the Alexandria database"}, "ground_state": {"method": "r²SCAN+rVV10", "program": "our DFT code", "energy_above_hull_meV_per_atom": 11, "magnetic_order": "none"}, "notes_on_the_results": {"notes": ["Within 1.5 eV of the Fermi level the density of states, per eV and atom and averaged over about 0.1 eV, is highest (1.74) at the lower end of that range. Within 1.5 eV of the Fermi level it is lowest (0.000) at the upper end of that range.", "The remaining notes are on the crystal's structure and ground state.", "By the formula's charges, there are holes on its Ag or its anions, which r²SCAN+rVV10 may spread too far. So the real crystal may have moments or a gap, as most other salts with such holes do in our calculations."]}, "run_times": {"this_property": ["Our DFT code, r²SCAN+rVV10 single point with density of states (17 atoms, 7×7×7 k-mesh, 13×13×13 k-mesh for the density of states): 38 s on 16 vCPUs (AMD EPYC)."]}}